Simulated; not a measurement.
{"material": "amorphous Y₀.₉Hf₀.₁O₁.₅₅ on GaN", "family": "amorphous insulators on GaN and silicon carbide", "design": {"channel": "GaN", "host": "Y", "guest": "Hf", "share": 0.1, "nitrogen": 0}, "what": "band alignment of amorphous Y₀.₉Hf₀.₁O₁.₅₅ on GaN(0001)", "method": "The line-up is the mean of 10 stacks in r²SCAN, and the insulator's edges are the median of 6 vibrating cells in dielectric-dependent PBE0. All were quenched with the learned potential PET-MAD. The channel's edges are HSE06's, with spin–orbit coupling. The code is our DFT code, but for the channel's lattice and spin–orbit shift and the permittivity, which are VASP's. The interfaces are abrupt, with no interlayer. A stack has a gap if r²SCAN gives it over 0.3 eV at its one k-point. The others are averaged in, and the barriers are unsound if they are the majority. The optical permittivity is from r²SCAN in VASP.", "check_against_measurements": {"summary": "Barriers for holes were compared with 18 photoemission values from three groups, mostly of simple oxides on GaN. A change of insulator within one group's values was 0.63 eV off, against 1.03 eV for predicting no change, but among the metal oxides alone it was hardly better than predicting no change. Barriers for electrons failed the same check (1.6 eV off, no better than no change), and oxynitrides, the interface's own dipole and the other properties are unchecked.", "properties": {"barrier for holes": {"bar": "missed, with an error in a change of 0.63 eV, where 0.5 was allowed and predicting no change gives 1.03", "least_change_taken_as_resolved": "0.65 eV"}}, "failed": {"barrier for electrons": "an error in a change of 1.63 eV, against a bar of 0.50 and 1.60 for predicting no change"}}, "known_limit": "Against 12 measured cases on GaN and SiC, ten of this method's conduction edges were within about 0.8 eV, as often high as low. MgO's was about 3 eV too low, and that of an oxide of Al and Ti 1.5 eV too high. So a change in the barrier for electrons between insulators was no better than predicting none.", "caveats": ["By our own rule, a cell is partly crystallised if its cations' strongest Bragg peak is over half a perfect crystal's. Glassy ones have 0.15 to 0.4 of it, and some lie between.", "The hybrid's gaps of these glasses can miss those of real films by about 2 eV either way. Silica's is 9.9 eV against a measured 8.9 (Afanas'ev and Stesmans, 2000), and MgO's barriers on GaN are 2.3 eV for holes and 0.1 for electrons, against a measured 1.2 and 2.8 (Supardan and colleagues, 2019)."], "percent_of_stacks_with_a_gap": 100.0, "channel_gap_ev": 3.154, "values": {"electron_barrier_ev": 1.409, "hole_barrier_ev": 1.183, "insulator_gap_ev": 5.746, "density_g_cm3": 5.398, "optical_permittivity": 3.821}, "standard_errors_of_sampling": {"electron_barrier_ev": 0.163, "hole_barrier_ev": 0.147, "insulator_gap_ev": 0.08, "density_g_cm3": 0.05, "optical_permittivity": 0.027}, "partly_crystallised_but_counted_with_the_rest": {"stacks": "3 of 10", "cells_of_the_glass": "2 of 6"}, "definitions": "The barrier for holes is the channel's valence edge less the insulator's, and that for electrons is the insulator's conduction edge less the channel's. By our own rule, the glass's valence edge passes over one filled level for every 20 anions, which in oxides usually puts it 0.2 to 0.7 eV under the highest, and with nitrogen can put it further. Its conduction edge passes over up to as many empty levels that are spread over fewer than ten atoms.", "run_times": ["r²SCAN and HSE06 on the channel's crystal in our DFT code (4 atoms): 11 s on 16 vCPUs (Intel Xeon).", "melt, quench and vibrations of the glass with PET-MAD, 6 runs (102 atoms): 1,525 to 1,653 s each on 4 vCPUs (AMD EPYC).", "r²SCAN relaxation of the glass in our DFT code, 6 runs (102 atoms): 103 to 610 s each on 16 vCPUs (AMD EPYC, Intel Xeon).", "levels of the glass in our DFT code, once with HSE06 and twice with dielectric-dependent PBE0, 6 runs (102 atoms): 237 to 523 s each on 16 vCPUs (AMD EPYC).", "melt and quench of the insulator on the channel with PET-MAD, 10 runs (279 atoms): 675 to 1,800 s each on 16 vCPUs (AMD EPYC, Intel Xeon).", "r²SCAN relaxation of the stack in our DFT code, 10 runs (369 atoms): 361 to 795 s each on 16 vCPUs (AMD EPYC, Intel Xeon)."]}